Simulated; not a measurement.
{"formula": "TaV2S6", "space_group": "P-1", "property": "band gap", "method": {"name": "HSE06, without phonons or spin–orbit coupling", "program": "dft", "known_error": "In our tests HSE06 left no gap in two magnets that are measured to have one of about 1 eV or more."}, "notes": ["The calculation keeps the crystal's symmetry, so it could miss a gap that needs orbitals or charges to order, or atoms to pair.", "The remaining notes are on the crystal's structure and ground state.", "Without a U, r²SCAN+rVV10 can turn an insulating sulfide or selenide with moments into a metal, as r²SCAN did GaV₄S₈ in our tests, though most such metals had no gap in HSE06 either.", "r²SCAN+rVV10 can give a metal moments that are too large, or that the real one lacks, and can choose the wrong order."], "caution": "The crystal's structure or ground state is in some doubt; see the notes after the results.", "values": {"band_gap_eV": 0.0}, "structure": {"cell": {"a": 6.708, "b": 7.085, "c": 7.888, "alpha": 72.43, "beta": 77.63, "gamma": 89.99}, "sites": [["Ta", "2i", 0.2433, 0.471, 0.0219], ["V", "2i", 0.1079, 0.8513, 0.6406], ["V", "2i", 0.4293, 0.1522, 0.35], ["S", "2i", 0.0103, 0.7521, 0.9894], ["S", "2i", 0.1647, 0.3992, 0.34], ["S", "2i", 0.1666, 0.926, 0.3361], ["S", "2i", 0.3317, 0.5938, 0.6737], ["S", "2i", 0.3348, 0.0866, 0.664], ["S", "2i", 0.495, 0.7517, 0.9908]], "relaxed_in": "r²SCAN+rVV10", "starting_structure": "a calculated one from the Alexandria database"}, "ground_state": {"method": "r²SCAN+rVV10", "program": "dft", "energy_above_hull_meV_per_atom": 13, "band_gap_eV": 0.0, "band_gap_with_spin_orbit_eV": 0.0, "magnetic_order": "ferromagnetic", "kind_of_order_is_decided_in_this_method": false}, "notes_on_the_results": {"notes": ["It isn't counted as a half-metal in HSE06: the minority spin has a gap of 0.44 eV, but the Fermi level lies at or beyond its upper edge.", "The remaining notes are on the crystal's structure and ground state.", "The crystal's relaxation began in space group C2/m with 9 atoms in the primitive cell, and didn't keep that symmetry.", "The magnetic order is undecided, since an order that lay near or below parallel spins in rougher runs has no final run on this structure."]}, "run_times": {"this_property": ["HSE06 single point with band energies, 2 runs (18 atoms, 48 k-points, bands at 8 k-points, spin-polarised): 1.8 min each on 32 vCPUs (AMD EPYC).", "PBEsol+U single point, 8 runs (18 atoms, 8 k-points, spin-polarised): 13 to 20 s each on 4 vCPUs (AMD EPYC), summing to 1.9 min.", "PBEsol+U search for the lowest filling of the orbitals (18 atoms, 8 k-points, spin-polarised, light settings): 4.9 min on 4 vCPUs (AMD EPYC).", "Together these used 2.4 vCPU-hours."]}}